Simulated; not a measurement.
{"formula": "Sc4Mg5Zr", "space_group": "P4/mmm", "property": "optical response and colour of a metal", "method": {"name": "r²SCAN", "program": "dft", "known_error": "In our tests on 21 metals, its reflectance near 633 nm missed the measured one by 4 percentage points in the median, but by 19 to 28 in copper, TiN and AuAl₂, and in an earlier test by 38 in VN."}, "notes": ["The spectrum is that of independent particles, without local fields or spin–orbit coupling. The free electrons' damping isn't calculated, but taken as 0.1 eV. The transitions between bands are smeared by 0.1 eV, and their lifetimes, which would smooth peaks and dips, are left out.", "A reflectance is a flat surface's at normal incidence, and the colour is that of its mirror reflection in daylight. They and ε are means over polarisations. The film is free-standing and has that mean ε, and the sunlight is AM1.5G. The sphere is far smaller than the wavelength, and a value for a range is a mean over photon energy.", "These are the figures of the magnetic order that is given, and can change much with that order. The plasma energy and colour can be far off if the moments are false.", "The lowest plasmon is taken as the first energy at which ε₁ rises through zero with an ε₂ under 2, or under 5 if that zero is sharp. The strongest peak of energy loss can lie far higher. Over 8 eV ε₁ often grazes zero, so the plasmon can be many eV wide, and another zero could have counted. Its energy hasn't been tested against measurement."], "caution": "The crystal's structure or ground state is in some doubt; see the notes after the results.", "structure": {"cell": {"a": 3.556, "c": 18.16}, "sites": [["Sc", "2g", 0, 0, 0.1008], ["Sc", "2g", 0, 0, 0.3049], ["Mg", "1c", 0.5, 0.5, 0], ["Mg", "2h", 0.5, 0.5, 0.2028], ["Mg", "2h", 0.5, 0.5, 0.4028], ["Zr", "1b", 0, 0, 0.5]], "relaxed_in": "r²SCAN", "starting_structure": "a calculated one from the Alexandria database"}, "values": {"unscreened_plasma_energy_of_free_electrons_eV": 2.9, "least_unscreened_plasma_energy_over_polarisations_eV": 2.16, "polarisation_of_plasmon_and_onset": "across c", "lowest_plasmon_eV": 12.26, "interband_onset_eV": null, "reflectance_percent": {"450 nm": 58, "550 nm": 61, "633 nm": 57, "650 nm": 57}, "permittivity_at_633_nm": {"ε1": -2.8, "ε2": 21}, "interband_ε2": {"0.5 eV": 49, "0.75 eV": 25, "1 eV": 20, "1.25 eV": 21, "1.5 eV": 23, "2 eV": 21, "3 eV": 7.7, "5 eV": 7.4}, "plasmonic_quality_−ε1/ε2_at_633_nm": 0.13, "colour_CIELAB": {"L*": 82, "a*": -4, "b*": 2, "C*": 5}, "sunlight_absorbed_by_an_opaque_piece_percent": 42, "daylight_through_a_10_nm_film_percent": 24, "width_of_hyperbolic_range_eV": 0.0, "absorption_of_a_small_sphere_in_water_um2_per_um3": {"400 to 700 nm": 21, "700 to 1350 nm": 6.2}, "mean_interband_ε2_from_800_to_2500_nm": 25}, "ground_state": {"method": "r²SCAN", "program": "dft", "energy_above_hull_meV_per_atom": 33, "magnetic_order": "antiferromagnetic", "kind_of_order_is_decided_in_this_method": false}, "notes_on_the_results": {"notes": ["The free electrons' plasma energy is 2.90 eV (3.2 across c and 2.2 along c). The plasmon is given for light polarised across c, where the crystal conducts best. That polarisation's ε₁ first rises through zero at 1.08 eV, but with an ε₂ of 20 that is too damped to count as a plasmon. The lowest zero that is sharp, or has little loss, is the plasmon at 12.26 eV.", "Up to 8 eV, the mean ε₂ of the transitions between bands has a local peak of 10 at 5.4 eV. For light polarised across c, the ε₂ of the transitions between bands is already over 1 at 0.3 eV, the lowest energy that is looked at, so no onset is given. A clear window, in which it stays under 1 just above the plasmon, is looked for only where the plasmon lies under 5 eV.", "Between 0.5 and 5 eV, a small sphere of it in water absorbs with its most prominent peak at 3.42 eV, where its cross-section for each volume is 77 μm² per μm³ and ε is −3.0 + 4.7i for the polarisation that absorbs most. The sphere's plasmon needs ε₁ near −3.5 and a small ε₂.", "From 5.06 eV to 5.39 eV, ε₁ is negative for one polarisation and positive for another. But to count as hyperbolic it has to be larger in size than ε₂ in both, and no such range is 0.05 eV wide. Within that stretch it comes nearest at 5.16 eV, where ε is 2.1 + 7.0i across c and −0.48 + 8.4i along c.", "The remaining notes are on the crystal's structure and ground state.", "The magnetic order is undecided, since the lowest states are too close to rank with confidence. DFT often gives a metal weak moments that the real one lacks, so this one's may not be real."]}, "run_times": {"this_property": ["r²SCAN single point with independent-particle optics (10 atoms, 392 k-points, 147 bands, k·p interpolation between the k-points, spin-polarised): 1.8 min on 16 vCPUs (AMD EPYC)."]}}